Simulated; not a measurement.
{"formula": "Ti3Ni4As4", "space_group": "I-42m", "property": "relaxed structure and formation energy", "method": {"name": "r²SCAN", "program": "dft", "known_error": "On compounds other than oxides and halides in our tests, it missed measured formation enthalpies by 0.06 eV per atom and volumes by 1.6% on average. Its competing phases and elements may have used any of our builds. Put on one zero, their energies agreed within 0.13 meV per atom in nine of ten, but about one magnetic run in fifty ended in another state."}, "notes": ["A learned potential took the relaxation's first steps, and DFT finished it. No distortion of lower symmetry was looked for, except any that an order of spins or orbitals brings, so the crystal may be unstable against one.", "The hull is built from a list of measured and predicted phases of these elements, in the same method. Most of those were relaxed by a learned potential and then loosely by DFT, which in a few left the potential's cell as it was.", "In our tests the cohesive energies of 22 transition metals missed by 0.4 eV per atom on average, and a compound carries its elements' errors in proportion.", "A label such as Ti1 counts that element's sites, in the structure's order.", "The formation energy is relative to ω-Ti (lower in r²SCAN than its usual form), ferromagnetic fcc Ni and black As (not its usual form)."], "structure": {"cell": {"a": 5.578, "c": 11.033}, "sites": [["Ti", "2a", 0, 0, 0], ["Ti", "4d", 0, 0.5, 0.25], ["Ni", "8i", 0.2447, 0.2447, 0.1273], ["As", "4c", 0, 0.5, 0], ["As", "4e", 0, 0, 0.2568]], "relaxed_in": "r²SCAN", "before_relaxation": {"source": "a calculated one from the Open Quantum Materials Database", "space_group": "I-42m", "cell": {"a": 5.617, "c": 11.087}, "sites": [["Ti", "2a", 0, 0, 0], ["Ti", "4d", 0, 0.5, 0.25], ["Ni", "8i", 0.2454, 0.2454, 0.1268], ["As", "4c", 0, 0.5, 0], ["As", "4e", 0, 0, 0.2563]]}}, "values": {"formation_energy_eV_per_atom": -0.765, "energy_above_hull_meV_per_atom": 0, "cohesive_energy_eV_per_atom": 4.78, "band_gap_eV": 0.9, "gap_is_direct": false, "least_direct_gap_eV": 1.02, "density_g_per_cm3": 6.56, "volume_Å3_per_atom": 15.6, "magnetic_order": "none", "dimensions_of_bonding": 3, "is_polar": false, "nearest_neighbours_Å": {"Ni–As": 2.39, "Ti–Ni": 2.39}, "neighbours": {"Ti1": "4 Ni at 2.39 Å and 6 As (4 at 2.79 and 2 at 2.83 Å)", "Ti2": "4 Ni at 2.39 Å and 6 As (2 at 2.76 and 4 at 2.79 Å)", "Ni": "4 As (1 at 2.39, 1 at 2.40 and 2 at 2.42 Å) and 3 Ti at 2.39 Å [NiAs₄ tetrahedron]", "As1": "4 Ni at 2.42 Å and 4 Ti (2 at 2.76 and 2 at 2.79 Å)", "As2": "4 Ni (2 at 2.39 and 2 at 2.40 Å) and 5 Ti (4 at 2.79 and 1 at 2.83 Å)"}, "shortest_distances_of_other_pairs_Å": {"Ni–Ni": 3.86, "Ti–Ti": 3.92}, "lowest_mixture_of_other_formulas": [{"formula": "TiNiAs", "space_group": "Pnma", "share_of_atoms": 0.716, "formation_energy_eV_per_atom": -0.826, "structure_is_from": "the Materials Project"}, {"formula": "Ni11As8", "space_group": "P4_12_12", "share_of_atoms": 0.216, "formation_energy_eV_per_atom": -0.309, "structure_is_from": "the Materials Project"}, {"formula": "TiAs", "space_group": "P6_3/mmc", "share_of_atoms": 0.068, "formation_energy_eV_per_atom": -1.06, "structure_is_from": "the Materials Project"}], "energy_above_that_mixture_meV_per_atom": -35}, "notes_on_the_results": {"notes": ["Through its 6 As, Ti1 shares faces with 4 Ni, edges with 8 Ti, and corners with 4 Ti (Ti–As–Ti 180°) and 12 Ni. Through its 6 As, Ti2 shares faces with 4 Ni, edges with 8 Ti, and corners with 6 Ti (Ti–As–Ti 177 to 180°) and 12 Ni. Through its 4 As, Ni shares faces with 3 Ti, and corners with 9 Ti and 12 Ni (Ni–As–Ni 107 to 115°).", "Another structure of this formula, one from OQMD in space group Pm, lies 5 meV per atom above the crystal, which counts as a tie, and its volume is about 7% smaller.", "No moments survive from a start with parallel spins.", "The band gap is indirect, from Γ to a point near k = (0.07, 0, 1). The least direct gap lies at Γ. Here k is in the reciprocal axes of the conventional cell.", "At its size, the gap in r²SCAN is typically 20 to 40% too narrow, by our tests, and can be under half the real one."]}, "run_times": {"relaxation_and_ground_state": ["The learned potential PET-OMat, first guess at the structure, which DFT may not use (11 atoms): 13 s on 4 vCPUs (AMD EPYC).", "r²SCAN single point, 3 runs (11 atoms): from 14 s (75 k-points, spin-polarised) to 15 s (245 k-points) on 4 vCPUs (AMD EPYC), summing to 43 s.", "r²SCAN relaxation (11 atoms, 147 k-points, 5 steps): 22 s on 4 vCPUs (AMD EPYC).", "r²SCAN single point with band energies, 3 runs (11 atoms, 147 k-points): from 14 s (bands at 13 k-points) to 27 s (bands at 91 k-points) on 4 vCPUs (AMD EPYC), summing to 58 s.", "Together these used 9.1 vCPU-minutes."]}}